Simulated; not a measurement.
{"formula": "La3PSe2", "space_group": "C2/c", "property": "band gap", "method": {"name": "HSE06, without phonons or spin–orbit coupling", "program": "dft", "known_error": "In our tests HSE06 closed several narrow gaps, of up to 0.3 eV, and an optical one of 0.75 eV. A zero can also be false where the real crystal has a lower symmetry."}, "notes": ["The calculation keeps the crystal's symmetry, so it could miss a gap that needs orbitals or charges to order, or atoms to pair."], "values": {"band_gap_eV": 0.0}, "structure": {"cell": {"a": 7.451, "b": 12.861, "c": 7.419, "beta": 109.53}, "sites": [["La", "4c", 0.25, 0.25, 0], ["La", "8f", 0.2351, 0.0786, 0.4998], ["P", "4e", 0, 0.9145, 0.25], ["Se", "4e", 0, 0.2527, 0.25], ["Se", "4e", 0, 0.5831, 0.25]], "relaxed_in": "r²SCAN+rVV10", "starting_structure": "a calculated one from the Alexandria database"}, "ground_state": {"method": "r²SCAN+rVV10", "program": "dft", "energy_above_hull_meV_per_atom": 6, "band_gap_eV": 0.0, "magnetic_order": "none"}, "notes_on_the_results": {"notes": ["The remaining notes are on the crystal's structure and ground state.", "The crystal lies 6 meV per atom above another structure of this formula, one built by analogy with a form of La₃PTe₂, in space group C2/m."]}, "run_times": {"this_property": ["HSE06 single point with band energies (12 atoms, 60 k-points, bands at 11 k-points): 35 s on 16 vCPUs (AMD EPYC)."]}}